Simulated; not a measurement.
{"formula": "BaZr5N7", "space_group": "Cmcm", "property": "band gap", "method": {"name": "HSE06, without phonons or spin–orbit coupling", "program": "dft", "known_error": "In our tests HSE06 closed several narrow gaps, of up to 0.3 eV, and an optical one of 0.75 eV. A zero can also be false where the real crystal has a lower symmetry."}, "notes": ["The calculation keeps the crystal's symmetry, so it could miss a gap that needs orbitals or charges to order, or atoms to pair."], "values": {"band_gap_eV": 0.0}, "structure": {"cell": {"a": 3.252, "b": 10.88, "c": 20.058}, "sites": [["Ba", "4c", 0, 0.2189, 0.25], ["Zr", "4a", 0, 0, 0], ["Zr", "8f", 0, 0.262, 0.5743], ["Zr", "8f", 0, 0.4716, 0.1526], ["N", "4c", 0, 0.525, 0.25], ["N", "8f", 0, 0.0953, 0.101], ["N", "8f", 0, 0.1591, 0.6587], ["N", "8f", 0, 0.3645, 0.0313]], "relaxed_in": "r²SCAN", "starting_structure": "a calculated one from the Alexandria database"}, "ground_state": {"method": "r²SCAN", "program": "dft", "energy_above_hull_meV_per_atom": 6, "band_gap_eV": 0.0, "magnetic_order": "none"}, "run_times": {"this_property": ["HSE06 single point with band energies (26 atoms, 54 k-points, bands at 9 k-points): 29 s on 32 vCPUs (AMD EPYC)."]}}